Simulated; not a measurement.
{"formula": "SrLu2O4", "space_group": "Pnma", "property": "point defect", "of": {"defect": "Mg on Lu's site", "site": ["Lu", "4c", 0.0739, 0.25, 0.3883]}, "method": {"name": "r²SCAN supercell at one k-point, searched from several starting structures in PBEsol, corrected for its size, and set against HSE06's band edges", "program": "VASP 6.6.1, with our DFT code for the band edges and the permittivity, and pydefect 0.10.1 for the correction", "known_error": "Twenty-four acceptors' levels were 0.26 eV from measured ones on average, and mostly too deep; formation energies were 0.5 eV off for Schottky and Frenkel pairs, nearly all in halides, and a like calculation of neutral oxygen vacancies was 0.8 eV off."}, "notes": ["This Mg has no valence electron left to give once the defect's charge is −1, so at +1 the further holes are on the host's atoms. Only the nearest neighbours are listed, so longer bonds may be left out.", "The remaining notes are on the crystal's structure and ground state.", "The gap in r²SCAN is typically 20 to 30% too narrow, by our tests."], "caution": "Some of these results are doubtful; see the notes after them.", "values": {"stable_charges": null, "transition_levels": null, "formation_energy_with_fermi_level_at_valence_band_top_eV": null, "formation_energy_with_fermi_level_in_mid_gap_eV": null}, "structure": {"cell": {"a": 9.965, "b": 3.331, "c": 11.73}, "sites": [["Sr", "4c", 0.2462, 0.25, 0.1508], ["Lu", "4c", 0.0739, 0.25, 0.3883], ["Lu", "4c", 0.0786, 0.25, 0.8912], ["O", "4c", 0.0757, 0.25, 0.5762], ["O", "4c", 0.2902, 0.25, 0.8306], ["O", "4c", 0.3776, 0.25, 0.521], ["O", "4c", 0.4816, 0.25, 0.2832]], "relaxed_in": "r²SCAN", "starting_structure": "a calculated one from the Open Quantum Materials Database"}, "ground_state": {"method": "r²SCAN", "program": "our DFT code", "energy_above_hull_meV_per_atom": 0, "magnetic_order": "none"}, "notes_on_the_results": {"notes": ["Charges from +1 to −1 were calculated, in a supercell of 84 atoms whose images lie 10.0 Å apart. There, at one mean-value k-point, away from Γ, VASP relaxed ten defect structures with PBEsol, and then, with r²SCAN, the best at each charge that the defect held. A relaxation stops, often at its first step in the second functional, once it is predicted to gain under 4 meV more in the first or 8 meV in the second, and that gain is counted. One that runs out of steps may have up to 50 meV left. The size correction (after Kumagai and Oba) uses a static permittivity of 15.9 to 17.7 by axis. Of two sites it is on the one that is lowest at a charge of −1, by 0.11 eV in PBEsol. Its other charges were started only there, and on another site its levels may differ.", "The band edges are HSE06's, by our DFT code, 5.3 eV apart. Aligned by the mean electrostatic potential, HSE06's valence-band top lies 0.94 eV below r²SCAN's, and its conduction-band bottom 0.30 eV above r²SCAN's, whose gap is 4.06 eV with the supercell's settings. Unless it is said below, a deep level stays put while those edges move, so its depth changes by that edge's shift.", "The defect's levels aren't settled, since r²SCAN puts Lu's 4f levels so high that they make much of the valence-band top, and would take a hole that belongs elsewhere.", "What follows is what came out all the same, and none of it is settled. As the Fermi level rises through the gap, the defect's charge goes from +1 to 0, then −1. (+1/0) isn't settled: it comes out 0.46 eV above the valence-band top and 4.84 eV below the conduction-band bottom, but would move towards the trapped hole's level by as much as that one is too deep. The crossing (+1/−1) doesn't depend on that, and lies 0.61 eV above the valence-band top. (0/−1) lies 0.75 eV above the valence-band top and 4.55 eV below the conduction-band bottom: its hole traps itself on a pair of O that were 2.88 Å apart. That comes from the closed shell's own orbital, counted from the band edge, which avoids the self-interaction that spreads such a carrier. This level moves with that edge, so HSE06's shift is no part of its depth.", "At a charge of −1, it has 6 O at 2.14 to 2.31 Å, where Lu had 6 O at 2.21 to 2.27 Å. At a charge of +1, it has 6 O at 1.98 to 2.33 Å, where Lu had 6 O at 2.21 to 2.27 Å, and lies 0.4 Å off the site, and 2 O atoms have moved 0.6 to 0.7 Å towards the defect's site, and two O have formed a bond of 1.55 Å. At a charge of 0 the defect has the trapped hole. It is shared by two O, which close from 2.88 to 2.49 Å and hold 45% and 35% of its orbital.", "Formation energy, not settled: −0.08 eV with the Fermi level in mid-gap (1.36 eV at the valence-band top and −2.74 eV at the conduction-band bottom), under the conditions of growth that favour the defect most, with chemical potentials, counted from the elements at 0 K, of −4.85 eV for Mg and −8.09 eV for Lu, in equilibrium with O₂ gas at 1000 K and 1 bar, solid SrO from the Materials Project and solid MgO from the Materials Project. Where the energy is below zero, the defect would form until it had moved the Fermi level.", "At a charge of 0 the defect can capture an electron from the conduction-band bottom, which frees 4.55 eV. Its luminescence isn't settled, since its levels aren't, so these numbers are only for information. The atoms then move, by 2.7 amu^½ Å in mass-weighted distance, and give 1.19 eV to phonons, so the emission peaks at 3.37 eV. Of that relaxation, 0.34 eV is the correction for the cell's size, mostly for the ions' polarisation beyond it. The motion and its forces are only those within the cell. By the forces that set off that motion, the phonons' mean energy is 51 meV, and so the Huang–Rhys factor is 23. That makes the band 0.58 eV wide at half its height in the cold, and 0.67 eV at 300 K. The two states' parabolas cross 2.4 eV up, which is the classical barrier to capture without light. Any error in HSE06's gap passes into these energies.", "The remaining notes are on the crystal's structure and ground state.", "Learned potentials relaxed some other structures of this formula and put them higher, and DFT didn't calculate them, so one may still be lower."]}, "run_times": {"this_property": ["Our DFT code, r²SCAN single point (28 atoms, 24 k-points): 17 s on 4 vCPUs (AMD EPYC).", "Our DFT code, HSE06 single point (28 atoms, 12 k-points): 86 s on 16 vCPUs (AMD EPYC).", "Our DFT code, r²SCAN single point with band energies (28 atoms, 48 k-points, bands at 4 k-points): 30 s on 4 vCPUs (AMD EPYC).", "Our DFT code, r²SCAN DFPT Γ-point phonons, permittivity and Born charges with their ground state (28 atoms, 24 k-points, further k-points of its own for the field's response): 2.2 min on 16 vCPUs (AMD EPYC).", "pydefect, finite-size charge corrections, 18 runs: 2 to 4 s each on 4 vCPUs, summing to 46 s.", "Its runs, timed or not, include those on the perfect crystal, and any on an element, but not those behind its hull of competing phases."]}}